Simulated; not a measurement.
{"series": "Core levels of the products of the adsorption of the methylchlorosilanes on hydroxylated hexagonal La₂O₃(0001), with 10.0 OH per nm²", "what_changes": "the number of Cl", "about": "These values are gathered from the members' own records, and the series may have further members that aren't given here. A pair of members is compared in the methods that have both. The methods disagree on it if two put it in opposite orders, each by more than any stated margin, and it's otherwise too close to tell if one is within that margin. Signs are counted likewise. A percentage is null where the mean size is within the margin. Agreement between methods doesn't show that they're right.", "quantities": [{"quantity": "Si 2p3/2 binding energy from the clean face's vacuum level, in eV", "methods_and_checks": ["Plane-wave PAW DFT in VASP 6.6.1, as the difference of total energies with and without a core hole, corrected on a surface for the hole's periodic images. Each functional takes the same structure, which r²SCAN+rVV10 in our DFT code relaxed, mostly from a learned potential's proposal. Each element's binding energies are tied to one measured line, so the functionals' agreement on their size shows little, and it's their changes between members that test them. The runs have a frozen core, and on our test molecules r²SCAN's 2p shifts of Al, Si, P and S were on average 6 to 7% larger than all-electron PySCF's, by up to 0.6 eV, and some metals' were off by as large a share or more. A small shift whose initial- and final-state parts nearly cancel can be off by a larger one. A member with unlike atoms of an element gives the sort that its note names. Unless the quantity names an element, that atom can be of another element from one member to the next, as the one that binds comes first. Outside metals each face has its own zero, its vacuum level, so a change of binding energy between faces includes that of their potentials, and spectra wouldn't show it as it stands. Members can differ in their site and coverage, and their own records have the known errors."], "members": [{"member": "SiMe3Cl", "note": "2p3/2 of Si in C3H9Si, bonded to 3 C, and to O of the surface; its own record has a doubt; its sort is unchecked against measurements. Its energy was slow to settle, as La₂O₃'s is without a hole too.", "r²SCAN": 104.28, "HSE06": 104.3, "PBEsol": 104.22}, {"member": "SiCl4", "note": "2p3/2 of Si in Cl3Si, bonded to 3 Cl, and to O of the surface; its own record has a doubt; its sort is unchecked against measurements. Its energy was slow to settle, as La₂O₃'s is without a hole too.", "r²SCAN": 106.72, "HSE06": 106.78, "PBEsol": 106.51}], "agreement": {"margin": 0.1, "all methods": {"on_each_member's_sign": {"agree": 2, "disagree": 0}, "on_each_pair's_order": {"agree": 1, "disagree": 0}}, "HSE06 against r²SCAN": {"on_each_member's_sign": {"agree": 2, "disagree": 0}, "on_each_pair's_order": {"agree": 1, "disagree": 0}, "mean_difference": 0.04, "mean_absolute_difference_as_percent_of_the_mean_size": 0.0, "mean_absolute_difference_in_changes_between_members_as_percent_of_their_mean_size": 1.6}, "PBEsol against r²SCAN": {"on_each_member's_sign": {"agree": 2, "disagree": 0}, "on_each_pair's_order": {"agree": 1, "disagree": 0}, "mean_difference": -0.135, "mean_absolute_difference_as_percent_of_the_mean_size": 0.1, "mean_absolute_difference_in_changes_between_members_as_percent_of_their_mean_size": 6.1}}}, {"quantity": "shift of the named atom's line from the free molecule's, in eV", "methods_and_checks": ["Plane-wave PAW DFT in VASP 6.6.1, as the difference of total energies with and without a core hole, corrected on a surface for the hole's periodic images. Each functional takes the same structure, which r²SCAN+rVV10 in our DFT code relaxed, mostly from a learned potential's proposal. Each element's binding energies are tied to one measured line, so the functionals' agreement on their size shows little, and it's their changes between members that test them. The runs have a frozen core, and on our test molecules r²SCAN's 2p shifts of Al, Si, P and S were on average 6 to 7% larger than all-electron PySCF's, by up to 0.6 eV, and some metals' were off by as large a share or more. A small shift whose initial- and final-state parts nearly cancel can be off by a larger one. A member with unlike atoms of an element gives the sort that its note names. Unless the quantity names an element, that atom can be of another element from one member to the next, as the one that binds comes first. Outside metals each face has its own zero, its vacuum level, so a change of binding energy between faces includes that of their potentials, and spectra wouldn't show it as it stands. Members can differ in their site and coverage, and their own records have the known errors."], "members": [{"member": "SiMe3Cl", "note": "2p3/2 of Si in C3H9Si, bonded to 3 C, and to O of the surface; counted from free SiMe3Cl's Si bonded to 3 C and Cl; its own record has a doubt; its sort is unchecked against measurements. Its energy was slow to settle, as La₂O₃'s is without a hole too.", "r²SCAN": -2.64, "HSE06": -2.65, "PBEsol": -2.68}, {"member": "SiCl4", "note": "2p3/2 of Si in Cl3Si, bonded to 3 Cl, and to O of the surface; counted from free SiCl4's Si bonded to 4 Cl; its own record has a doubt; its sort is unchecked against measurements. Its energy was slow to settle, as La₂O₃'s is without a hole too.", "r²SCAN": -3.48, "HSE06": -3.5, "PBEsol": -3.47}], "agreement": {"margin": 0.1, "all methods": {"on_each_member's_sign": {"agree": 2, "disagree": 0}, "on_each_pair's_order": {"agree": 1, "disagree": 0}}, "HSE06 against r²SCAN": {"on_each_member's_sign": {"agree": 2, "disagree": 0}, "on_each_pair's_order": {"agree": 1, "disagree": 0}, "mean_difference": -0.015, "mean_absolute_difference_as_percent_of_the_mean_size": 0.5, "mean_absolute_difference_in_changes_between_members_as_percent_of_their_mean_size": 1.2}, "PBEsol against r²SCAN": {"on_each_member's_sign": {"agree": 2, "disagree": 0}, "on_each_pair's_order": {"agree": 1, "disagree": 0}, "mean_difference": -0.015, "mean_absolute_difference_as_percent_of_the_mean_size": 0.8, "mean_absolute_difference_in_changes_between_members_as_percent_of_their_mean_size": 6.0}}}, {"quantity": "Cl 2p3/2 binding energy from the clean face's vacuum level, in eV", "methods_and_checks": ["Plane-wave PAW DFT in VASP 6.6.1, as the difference of total energies with and without a core hole, corrected on a surface for the hole's periodic images. Each functional takes the same structure, which r²SCAN+rVV10 in our DFT code relaxed, mostly from a learned potential's proposal. Each element's binding energies are tied to one measured line, so the functionals' agreement on their size shows little, and it's their changes between members that test them. The runs have a frozen core, and on our test molecules r²SCAN's 2p shifts of Al, Si, P and S were on average 6 to 7% larger than all-electron PySCF's, by up to 0.6 eV, and some metals' were off by as large a share or more. A small shift whose initial- and final-state parts nearly cancel can be off by a larger one. A member with unlike atoms of an element gives the sort that its note names. Unless the quantity names an element, that atom can be of another element from one member to the next, as the one that binds comes first. Outside metals each face has its own zero, its vacuum level, so a change of binding energy between faces includes that of their potentials, and spectra wouldn't show it as it stands. Members can differ in their site and coverage, and their own records have the known errors."], "members": [{"member": "SiMe3Cl", "note": "2p3/2 of Cl, bonded to 2 La of the surface; its own record has a doubt; its sort is unchecked against measurements. Its energy was slow to settle, as La₂O₃'s is without a hole too.", "r²SCAN": 201.43, "HSE06": 201.39, "PBEsol": 201.51}, {"member": "SiCl4", "note": "2p3/2 of Cl, bonded to La of the surface; its own record has a doubt; its sort is unchecked against measurements. Its energy was slow to settle, as La₂O₃'s is without a hole too.", "r²SCAN": 201.06, "HSE06": 201.0, "PBEsol": 201.19}], "agreement": {"margin": 0.1, "all methods": {"on_each_member's_sign": {"agree": 2, "disagree": 0}, "on_each_pair's_order": {"agree": 1, "disagree": 0}}, "HSE06 against r²SCAN": {"on_each_member's_sign": {"agree": 2, "disagree": 0}, "on_each_pair's_order": {"agree": 1, "disagree": 0}, "mean_difference": -0.05, "mean_absolute_difference_as_percent_of_the_mean_size": 0.0, "mean_absolute_difference_in_changes_between_members_as_percent_of_their_mean_size": 5.4}, "PBEsol against r²SCAN": {"on_each_member's_sign": {"agree": 2, "disagree": 0}, "on_each_pair's_order": {"agree": 1, "disagree": 0}, "mean_difference": 0.105, "mean_absolute_difference_as_percent_of_the_mean_size": 0.1, "mean_absolute_difference_in_changes_between_members_as_percent_of_their_mean_size": 13.5}}}, {"quantity": "shift from the substrate's own line, of a surface atom that the species has changed, in eV", "methods_and_checks": ["Plane-wave PAW DFT in VASP 6.6.1, as the difference of total energies with and without a core hole, corrected on a surface for the hole's periodic images. Each functional takes the same structure, which r²SCAN+rVV10 in our DFT code relaxed, mostly from a learned potential's proposal. Each element's binding energies are tied to one measured line, so the functionals' agreement on their size shows little, and it's their changes between members that test them. The runs have a frozen core, and on our test molecules r²SCAN's 2p shifts of Al, Si, P and S were on average 6 to 7% larger than all-electron PySCF's, by up to 0.6 eV, and some metals' were off by as large a share or more. A small shift whose initial- and final-state parts nearly cancel can be off by a larger one. A member with unlike atoms of an element gives the sort that its note names. Unless the quantity names an element, that atom can be of another element from one member to the next, as the one that binds comes first. Outside metals each face has its own zero, its vacuum level, so a change of binding energy between faces includes that of their potentials, and spectra wouldn't show it as it stands. Members can differ in their site and coverage, and their own records have the known errors."], "members": [{"member": "SiMe3Cl", "note": "1s of surface O bonded to 3 La, and to Si of the species; its own record has a doubt; its sort is unchecked against measurements. Its energy was slow to settle, as La₂O₃'s is without a hole too.", "r²SCAN": 1.69, "HSE06": 1.72, "PBEsol": 1.52}, {"member": "SiCl4", "note": "1s of surface O bonded to 2 La, and to Si of the species; its own record has a doubt; its sort is unchecked against measurements. Its energy was slow to settle, as La₂O₃'s is without a hole too.", "r²SCAN": 2.18, "HSE06": 2.2, "PBEsol": 2.01}], "agreement": {"margin": 0.1, "all methods": {"on_each_member's_sign": {"agree": 2, "disagree": 0}, "on_each_pair's_order": {"agree": 1, "disagree": 0}}, "HSE06 against r²SCAN": {"on_each_member's_sign": {"agree": 2, "disagree": 0}, "on_each_pair's_order": {"agree": 1, "disagree": 0}, "mean_difference": 0.025, "mean_absolute_difference_as_percent_of_the_mean_size": 1.3, "mean_absolute_difference_in_changes_between_members_as_percent_of_their_mean_size": 2.0}, "PBEsol against r²SCAN": {"on_each_member's_sign": {"agree": 2, "disagree": 0}, "on_each_pair's_order": {"agree": 1, "disagree": 0}, "mean_difference": -0.17, "mean_absolute_difference_as_percent_of_the_mean_size": 8.8, "mean_absolute_difference_in_changes_between_members_as_percent_of_their_mean_size": 0.0}}}]}